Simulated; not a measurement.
{"formula": "Ca2Ag7Al12", "space_group": "P-6", "property": "orbital make-up of the electronic states", "method": {"name": "r²SCAN, with Löwdin's projections of the states", "program": "our DFT code", "known_error": "In our tests on 61 crystals, our DFT code and VASP agreed within 0.05 eV on a centre and 1 point on a share nine times in ten, but another choice of orbitals often changes a share by 10 to 60% of itself, and typically moves a centre by 0.1 eV, or by 0.3 for an early metal's d and 0.7 for a metal's p."}, "notes": ["Our DFT code projects the states on free atoms' orbitals, made orthogonal by Löwdin's method, and our own script averages over energy, so counts and shares are approximate.", "A shell's centre is the mean energy of the middle 80% of its filled states, over all its element's atoms, and its marks are the means around their 10% and 90% points. Its count includes its share of the bonds, so a formally empty shell has one too.", "Energies are from the Fermi level, and states are counted down to −12 eV, or −17 for Al 3p. A shell may have gaps between its marks, so its centre is a mean and needn't be a level. Weight in a distant band can pull a mark far out, and the centre too.", "Densities of states are of both spins, and are converged to about 5%, except beside narrow peaks and in dips. Those at the Fermi level are averaged over about 0.1 eV, so beside a steep edge they take in its tail.", "The rest of the states lies in shells that aren't named, such as most elements' outer s, or in no orbital, as between the atoms. Most metals' empty p shells aren't projected on, so their neighbours' counts and shares take in part of that weight.", "The empty d shell of Ca is projected on for the shares, and not for the counts.", "The d shell of Ca is wide enough to take in part of the neighbours' states, so its weight at the Fermi level can be too high."], "structure": {"cell": {"a": 10.373, "c": 4.169}, "sites": [["Ca", "1a", 0, 0, 0], ["Ca", "1d", "1/3", "2/3", 0.5], ["Ag", "1e", "2/3", "1/3", 0], ["Ag", "3j", 0.0558, 0.4625, 0], ["Ag", "3k", 0.2435, 0.2177, 0.5], ["Al", "3j", 0.1219, 0.7417, 0], ["Al", "3j", 0.3758, 0.1845, 0], ["Al", "3k", 0.0355, 0.2883, 0.5], ["Al", "3k", 0.5408, 0.4176, 0.5]], "relaxed_in": "r²SCAN", "starting_structure": "a calculated one from the Alexandria database"}, "values": {"filled_shells": {"Ag 4d": {"electrons_per_atom": 9.7, "centre_eV": -6.18, "lower_mark_eV": -7.0, "upper_mark_eV": -5.1}, "Al 3p": {"electrons_per_atom": 2.4, "centre_eV": -3.61, "lower_mark_eV": -7.7, "upper_mark_eV": -0.7}}, "states_at_the_fermi_level_per_eV_per_atom": 0.31, "mean_states_per_eV_per_atom_in_ranges_from_the_fermi_level": {"−1.5 to 0 eV": 0.33, "−0.3 to 0 eV": 0.32, "0 to 0.3 eV": 0.29, "0 to 1.5 eV": 0.31}, "shares_at_the_fermi_level_percent": {"Al 3p": 57, "Ca 3d": 9, "Ag 4d": 7, "the rest": 27}, "states_at_the_fermi_level_per_eV_per_atom_of_its_element": {"Ca 3d": 0.28, "Ag 4d": 0.062, "Al 3p": 0.31}}, "ground_state": {"method": "r²SCAN", "program": "our DFT code", "energy_above_hull_meV_per_atom": 64, "magnetic_order": "none"}, "notes_on_the_results": {"notes": ["Within 1.5 eV of the Fermi level the density of states, per eV and atom and averaged over about 0.1 eV, is highest (0.42) at −1.20 eV. Within 1.5 eV of the Fermi level it is lowest (0.25) at −0.80 eV."]}, "run_times": {"this_property": ["Our DFT code, r²SCAN single point with density of states, 2 runs (21 atoms, 144 k-points, 1,024-point k-mesh for the density of states): 43 s each on 16 vCPUs (AMD EPYC).", "Of these, the runs added for the analysis of the shells (methods run: r²SCAN) used 11 vCPU-minutes.", "Of these, the runs added for the analysis of the Fermi level (methods run: r²SCAN) used 11 vCPU-minutes.", "A calculation may also rest on runs that weren't added for it."]}}